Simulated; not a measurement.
{"series": "F in place of the O on the dangling bonds in a stack of amorphous HfO₂ on monolayer WSe₂", "what_changes": "the site", "about": "These values are gathered from the members' own records, and the series may have further members that aren't given here. A pair of members is compared in the methods that have both. The methods disagree on it if two put it in opposite orders, each by more than any stated margin, and it's otherwise too close to tell if one is within that margin. Signs are counted likewise. A percentage is null where the mean size is within the margin. Agreement between methods doesn't show that they're right.", "quantities": [{"quantity": "the energy that passivation takes up, in eV, with atoms exchanged with their elements and the Fermi level at mid-gap in monolayer WSe₂", "methods_and_checks": ["Plane-wave PAW DFT, with waves that fade out about a cutoff of 510 eV and end at 561, the one k-point (¼, ¼, ¼) and 0.01 eV of Gaussian smearing. The meta-GGA r²SCAN and the screened hybrid HSE06 each relaxed all the atoms, at a fixed lattice. In this stack r²SCAN has rVV10 and HSE06 has D3(BJ), and the others have no dispersion. In the model that corrects for periodic images, the sheet has its bulk crystal's permittivities over one layer's spacing, and a further 0.6 Å of vacuum, with smoothed edges, parts it from the insulator on each side. That width was fitted to the far atoms' potentials in 58 charged states of such stacks with glasses, and in five with h-BN. The learned potential PET-MAD proposed the forms. Each defect is in its lowest held charge, and a group such as OH is whole unless a note says otherwise. A layer's band edges are calculated apart, in the same functional on a k-mesh, and lined up by the potential at its inner atoms. They are the bulk material's, and lack a thin layer's confinement, though a monolayer's are those of the lone sheet. A crystal's have r²SCAN's shift from spin–orbit coupling, which nothing else has, and a glass's lie in the tails of its bands. Against 10 measured activation energies of H₂'s reaction with dangling bonds and of the H's loss, with zero-point terms, HSE06 was 0.35 eV off on average (16% of their size). That missed our marks, but beat predicting no change between like cases. The others' mean misses were: HISS 0.36 eV (17%), r²SCAN 0.39 eV (18%). At the Si and Ge of a channel, its barriers counted from H₂ in the gas were on average 0.33 eV too low (21%), and its energies to free an H atom 0.48 eV too high (18%). Some of the measured barriers count from H₂ dissolved in the oxide, which could move that first error by 0.1 eV (6%) either way. Those are all in Si, SiGe, SiC or SiO₂, and no other material's, passivant's or step's energy was checked. r²SCAN's anharmonic X–H stretches were on average 2.6% from 12 measured ones, some of them on free surfaces. That failed our check, as it did no better between like cases than predicting no change. Against 10 measured levels of dangling bonds at Si and SiC under SiO₂, HSE06 was 0.58 eV off on average (28% of the gap). That failed our check, as it did no better between like cases than predicting no change. On Si its +1/0 levels were on average 0.31 eV too low (28%), and its 0/−1 levels 0.13 eV too high (12%). On SiC those of a C adatom over a second-layer C, which may not be the measured centre, were 2.01 eV too high (62%). Against 46 measured levels of main-group defects in bulk crystals, placed in the middle of such stacks' channels, HSE06 gave a value for 43, and was 0.13 eV off on average (7% of the gap). That missed our marks, but beat predicting no change between like cases. Against 24 measured levels of transition metals placed likewise, HSE06 was 0.18 eV off on average (13% of the gap). That passed our check. Against 9 measured levels in insulators, which are less surely assigned, HSE06 gave a value for 7, and was 0.54 eV off on average (8% of the insulator's calculated gap), mostly too low. That missed our marks, but beat predicting no change between like cases. Against 36 measured valence offsets at insulators, HSE06 was 0.73 eV off on average (36% of their size), mostly too low. That missed our marks, but beat predicting no change between like cases. HSE06's isotropic hyperfine couplings were a median of 22% from 9 measured ones. That missed our marks, but beat predicting no change between like cases."], "members": [{"member": "a dangling bond on O, backed by one Hf, at H205, 1.3 Å into the amorphous HfO₂ from interface 1, monolayer WSe₂ under amorphous HfO₂", "note": "At mid-gap HSE06 has the charge −1 when bare, and 0 with the passivant. Bare: In charge 0 the atoms ended in different forms in HSE06 and r²SCAN, so part of their difference is one of structure. Bare: In HSE06's charge +1 the whole sheet has slid along the film, as only so small a cell allows. That is in its energy. ", "HSE06": -2.89, "HISS": -3.18, "r²SCAN": -2.76}, {"member": "a dangling bond on O, backed by two Hf, at H204, 1.5 Å into the amorphous HfO₂ from interface 1, monolayer WSe₂ under amorphous HfO₂", "note": "At mid-gap HSE06 has the charge −1 when bare, and 0 with the passivant.", "HSE06": -1.41, "HISS": -1.59, "r²SCAN": -1.31}, {"member": "a dangling bond on O, backed by two Hf, at H206, 1.1 Å into the amorphous HfO₂ from interface 1, monolayer WSe₂ under amorphous HfO₂", "note": "At mid-gap HSE06 has the charge −1 when bare, and 0 with the passivant.", "HSE06": -1.32, "HISS": -1.52, "r²SCAN": -1.24}, {"member": "a dangling bond on O, backed by two Hf, at H208, 1.0 Å into the amorphous HfO₂ from interface 2, monolayer WSe₂ over amorphous HfO₂", "note": "At mid-gap HSE06 has the charge −1 when bare, and 0 with the passivant.", "HSE06": -1.45, "HISS": -1.62, "r²SCAN": -1.37}], "agreement": {"margin": 0.05, "all methods": {"on_each_member's_sign": {"agree": 4, "disagree": 0}, "on_each_pair's_order": {"agree": 5, "disagree": 0, "too_close_to_tell": 1}}, "HISS against HSE06": {"on_each_member's_sign": {"agree": 4, "disagree": 0}, "on_each_pair's_order": {"agree": 5, "disagree": 0, "too_close_to_tell": 1}, "mean_difference": -0.21, "mean_absolute_difference_as_percent_of_the_mean_size": 11.9, "mean_absolute_difference_in_changes_between_members_as_percent_of_their_mean_size": 8.0}, "r²SCAN against HSE06": {"on_each_member's_sign": {"agree": 4, "disagree": 0}, "on_each_pair's_order": {"agree": 5, "disagree": 0, "too_close_to_tell": 1}, "mean_difference": 0.0975, "mean_absolute_difference_as_percent_of_the_mean_size": 5.5, "mean_absolute_difference_in_changes_between_members_as_percent_of_their_mean_size": 3.6}}}]}